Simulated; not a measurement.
{"step": "Co(CO)3(NO)* → Co(CO)3* + NO*", "covered_by": "Co*, 6 in the cell, or 5.4 a nm²", "face": "CoSi₂(111)", "about": "Part of a network of reactions for the thermal atomic layer deposition of CoSi2 on itself. The slab was cut from the crystal at rev-vdW-DF2's lattice (a = 5.349 Å), and is 10.7 Å thick, with its lowest 50% of atoms held and Si outermost. In rev-vdW-DF2 it had the lowest surface energy of 18 endings of 9 low-index faces that aren't polar, each in its smallest cell, at chemical potentials midway between those of the film's equilibria with its two neighbouring solids. In rev-vdW-DF2's tests of this slab with Cl, CO and an adatom, a finer k-mesh than the energies' moved an energy of adsorption by up to 0.02 eV (1.6%), a wider cell (where the site was the same) by 0.01 eV (1.2%), and more held layers by 0.09 eV (7.5%), where the percentages are of those energies' mean size.", "method": "Plane-wave PAW DFT in our DFT code. rev-vdW-DF2 made the structures and vibrations, from starts that learned potentials proposed, and r²SCAN+rVV10, optB88-vdW and RPBE are single points on those structures. optB88-vdW is close kin to rev-vdW-DF2, so their agreement shows little. RPBE has no dispersion, so it binds large fragments too weakly, to the slab and to each other. A star marks what is adsorbed. Energies are electronic, with no zero-point energy unless they say so. PET-MAD ran with D3 dispersion. The slab is Co36Si72, with its lowest 54 atoms held, in a cell of 1.12 nm² by 30 Å, with a dipole correction. Its k-mesh is 2×2 shifted for structures and 3×3 shifted for energies, which are extrapolated from a Gaussian smearing of 0.2 eV. Each energy had a search for lower electronic states. rev-vdW-DF2's also tested for a magnet, and the other methods have spin only where it found one. But r²SCAN+rVV10, which favours magnets, was tried with spin on this layer in any case. In a bond or a structure the slab's atoms are marked (s) and the layer's (l), and z is from the slab's highest atom under the layer alone. Atoms count as bonded within 1.22 times the sum of their covalent radii plus 0.1 Å, and hollows of different stacking aren't told apart. Wavenumbers are with the slab held still, so by the reduced mass the stretch of a bond to one of its atoms is too low, by up to about half where that atom is much the lighter. The layer is held still too, so the stretch of a heavy atom's bond to one of its light atoms can be several times too low. The layer serves as the surface. Its atoms stay near their places in the lowest arrangement found in which all touch the slab, and none of the slab's moves by over about 1.8 Å. Each energy is taken against that layer alone. Whatever the equation names is added to the whole layer. Whether such a layer would form, or last at a process's temperature, isn't tested here. Each reactant and product is at its lowest found, in a cell of its own with the whole layer.", "the_layer_alone_in_rev-vdW-DF2": {"copies_by_their_bonds": {"Co to 3 Co and 4 Si": 6}}, "search": "The learned potential PET-MAD began 18 scans and 40 guesses with the bonds half made, and refined the lowest. DFT tried 1 of its lowest paths, and a lower one may exist. Moves between sites are taken to be faster than the step.", "known_errors": ["Against 15 barriers of small molecules on Ru, Rh, Ir and NiAl, derived from measurements (three are those of functionals that match molecular beams, one of them RPBE), the mean absolute error was 0.41 eV (46% of the mean size) in rev-vdW-DF2, 0.50 (55%) in r²SCAN+rVV10, 0.35 (39%) in optB88-vdW and 0.16 (18%) in RPBE. On average rev-vdW-DF2 put the 7 from the gas 0.56 eV (77%) too low, the 5 splittings on the surface 0.29 eV (31%) too low and the 3 recombinations 0.28 eV (22%) too high. In rev-vdW-DF2, 29 differences between them of over 0.2 eV (0.87 on average) were 58% off, and 86% had the right sign. So rev-vdW-DF2 missed our pass mark (0.2 eV and 25%, with differences under 50% off and 85% right in sign). RPBE met it. Trends between faces are barely tested. No measured case had a halogen, a precursor or a large ligand, or was on Mo or a silicide.", "In all 26 whole reactions that were checked against tabulated enthalpies (of metal halides, carbonyls and RuO₄), all four methods put the way from the gaseous precursor to the film too far uphill, by a mean 1.6 to 1.9 eV a molecule (47% to 57% of the mean size). Their spread doesn't show this error, and how it's shared among the steps is unknown.", "That check is of clean faces. Among spectators only two values were checked, water's binding among O on Ru and CO's barrier to burning among O on Rh (with 0.44 of a layer, against the measured 0.5), and the mean absolute error was 0.18 eV (20% of the mean size) in rev-vdW-DF2, 0.33 (37%) in r²SCAN+rVV10, 0.18 (21%) in optB88-vdW and 0.27 (30%) in RPBE. These are too few for a pass.", "A lower arrangement may exist. A fragment that is no step's reactant has seldom had such a start.", "Of 161 random states and tops on covered faces, a search twice as long from another seed found one lower by over 0.1 eV for 29 (18%), by 1.12 eV at most, and only a higher one for 25. It found one for 1 of the 2 that had none.", "In 14 random cases with no spin in the narrower cells, VASP's r²SCAN+rVV10 gave the saddles' heights over their two ends within 0.008 eV of this program's on average (1.0% of their mean size), and 0.04 eV at worst."], "outcome": "The top is a saddle that was converged on DFT's forces, with a negative curvature along its mode. DFT relaxations from its two sides gave the structures before and after it. Those could stop at 0.05 eV/Å, so either may be a shelf and no true minimum.", "top_above_the_reactants_eV": {"covered": {"rev-vdW-DF2": 0.75, "r²SCAN+rVV10": 0.66, "optB88-vdW": 0.76, "RPBE": 0.54, "range": "0.22 eV, 32% of their mean size (0.10 eV without RPBE)"}}, "top_above_the_free_molecule_eV": {"covered": {"rev-vdW-DF2": -2.04, "r²SCAN+rVV10": -2.3, "optB88-vdW": -2.05, "RPBE": -0.7, "range": "1.60 eV, 90% of their mean size (0.26 eV without RPBE)", "signs": "agree"}}, "rates": {"about": "By transition-state theory, at kT/h over the highest in free energy of the top and the two sides, with no tunnelling, diffusion or count of equivalent paths. Where two fragments meet, a constant is per site, and is to be multiplied by both coverages. The adsorbate's atoms vibrate harmonically on a rigid slab, with imaginary modes and those under 50 cm⁻¹ raised to that, which understates the entropy of what is loosely bound. They leave out the layer's own vibrations and the entropy of its arrangements. The products apart have no energy here, so no rise to them is counted.", "°C": [200, 300, 400], "forward": {"rev-vdW-DF2_zero_point_change_to_the_top_eV": -0.01, "rev-vdW-DF2_prefactor_over_the_top_at_300_°C_per_s": "1.9e+13", "log10_rate_constant_per_s": {"rev-vdW-DF2": [5.4, 6.8, 7.8], "r²SCAN+rVV10": [6.3, 7.6, 8.4], "optB88-vdW": [5.2, 6.7, 7.7], "RPBE": [7.6, 8.7, 9.4], "range": [2.4, 2.0, 1.7], "range_without_RPBE": [1.1, 0.9, 0.7]}}, "from_the_gas": {"about": "Of an ideal gas that is trapped at every collision, and then either leaves or takes this step, on 15 sites a nm².", "collisions_per_site_and_s_at_10_Pa": [6100.0, 5600.0, 5100.0], "log10_chance_per_collision": {"rev-vdW-DF2": [0.0, 0.0, 0.0], "r²SCAN+rVV10": [0.0, 0.0, 0.0], "optB88-vdW": [0.0, 0.0, 0.0], "RPBE": [0.0, -0.2, -0.6], "range": [0.0, 0.2, 0.6], "range_without_RPBE": [0.0, 0.0, 0.0]}}}, "in_rev-vdW-DF2": {"apart": {"Co(CO)3(NO)*": "Co to 2 Co and 1 Si; C to 1 Co; N to 1 Co; O to 1 Co"}, "along_the_path": {"before": {"eV_against_the_top_on_the_structures_mesh": -0.59, "parting_Co1–N8_Å": 1.9, "bonded": "Co to 2 Co and 1 Si; C to 1 Co; O to 1 Co; N to 1 Co"}, "top": {"eV_against_the_top_on_the_structures_mesh": 0.0, "parting_Co1–N8_Å": 3.2, "bonded": "Co to 1 Co and 1 Si; C to 1 Co; O to 1 Co; N to 1 Co"}, "after": {"eV_against_the_top_on_the_structures_mesh": -1.96, "parting_Co1–N8_Å": 4.2, "bonded": "Co to 3 Co and 3 Si; C to 1 Co (×2); N to 1 Co"}}, "at_the_top": {"bonds_to_the_slab_Å": {"Co1–Co(l)": [2.37], "Co1–Si(s)": [2.48], "C4–Co(l)": [1.81], "O5–Co(l)": [2.19], "N8–Co(l)": [1.65]}, "own_bonds_Å": {"Co1–C2": 1.75, "C2–O3": 1.15, "Co1–C4": 1.93, "C4–O5": 1.22, "Co1–C6": 1.77, "C6–O7": 1.16, "N8–O9": 1.17}, "bader_charge_e": -0.72, "bader_charges_e": {"Co1": 0.47, "C2": 0.94, "O3": -1.1, "C4": 0.61, "O5": -1.13, "C6": 0.88, "O7": -1.12, "N8": 0.09, "O9": -0.37}, "work_function_eV": {"the_layer_alone": 4.79, "with_it": 5.29}, "moment_of_the_cell_μB": 0.84, "wavenumbers_cm-1": "66i 25 44 52 54 80 86 96 134 159 252 336 376 392 393 407 417 432 495 498 506 558 582 1569 1791 1961 2019", "structure_Å": "Co1 0.00 0.00 2.10; C2 -0.38 -0.03 3.81; O3 -0.61 -0.01 4.94; C4 -1.71 0.80 1.74; O5 -2.37 1.76 2.11; C6 1.76 -0.07 2.31; O7 2.88 -0.01 2.58; N8 0.42 3.17 2.11; O9 0.34 3.49 3.23; Si(s) 0.54 0.73 -0.20; Co(l) -1.50 -0.26 0.29; Co(l) -3.23 2.84 0.41; Co(l) 0.49 2.95 0.48"}}, "notes": ["Co(CO)3(NO)* is bound differently on the clean face (no bond to the slab), so the two faces' values are of unlike states.", "The clean face's top is no saddle.", "The two faces' tops are bound in unlike ways, so their difference includes a change of path."], "doubts": ["Some of these results are doubtful; see the notes after them."], "notes_on_the_results": {"doubts": ["Co(CO)3(NO)* has a moment in r²SCAN+rVV10 that differs from rev-vdW-DF2's by over 2 μB, so that energy may include the slab's own magnetism.", "In rev-vdW-DF2 1 of 5 starts of Co(CO)3(NO)* didn't stay as they were. The lowest of those became Co(CO)2(NO)* + CO*, 0.46 eV below the given state, which may be short-lived.", "On PET-MAD 12 of 112 starts of Co(CO)3(NO)* broke up, so it may split as it lands. Its state is only the lowest that stayed whole.", "The layer alone has a moment in r²SCAN+rVV10 that differs from rev-vdW-DF2's by over 2 μB, so that energy may include the slab's own magnetism."]}, "run_times": ["a search for a fragment's layers with the learned potential PET-MAD (134 atoms): 1,951 s on 16 vCPUs (AMD EPYC).", "anneals by molecular dynamics, and relaxations with a learned potential, and not DFT (114 atoms): 98 s on one shared H100.", "relaxations with a learned potential, and not DFT (114 atoms): 1 s on one shared H100.", "rev-vdW-DF2 relaxation of a slab in our DFT code, 5 runs (114 atoms): 121 to 277 s each on 16 vCPUs (AMD EPYC, Intel Xeon).", "rev-vdW-DF2 single point on a slab in our DFT code, with a search for lower electronic states, 3 runs (114 atoms): 42 to 898 s each on 16 vCPUs (AMD EPYC, Intel Xeon).", "a search for a fragment's poses with the learned potential PET-MAD (123 atoms): 3,215 s on 16 vCPUs (Intel Xeon).", "a search for a step's saddles with the learned potential PET-MAD (123 atoms): 5,847 s on 16 vCPUs (Intel Xeon).", "rev-vdW-DF2 search for a saddle and its ends in our DFT code, with the learned potential PET-MAD choosing the steps (123 atoms): 3,354 s on 16 vCPUs (Intel Xeon).", "r²SCAN+rVV10 single point on a slab in our DFT code, with a search for lower electronic states (114 atoms): 181 s on 16 vCPUs (AMD EPYC).", "optB88-vdW single point on a slab in our DFT code, with a search for lower electronic states (114 atoms): 183 s on 16 vCPUs (Intel Xeon).", "RPBE single point on a slab in our DFT code, with a search for lower electronic states (114 atoms): 46 s on 16 vCPUs (AMD EPYC).", "r²SCAN+rVV10 single point on a slab in our DFT code, with a search for lower electronic states, 2 runs (114 to 123 atoms): 613 to 1,057 s each on 32 vCPUs (Intel Xeon).", "rev-vdW-DF2 single point on a slab in our DFT code, with a search for lower electronic states (123 atoms): 450 s on 32 vCPUs (AMD EPYC).", "optB88-vdW single point on a slab in our DFT code, with a search for lower electronic states (123 atoms): 320 s on 32 vCPUs (AMD EPYC).", "RPBE single point on a slab in our DFT code, with a search for lower electronic states (123 atoms): 328 s on 32 vCPUs (AMD EPYC).", "rev-vdW-DF2 force constants of an adsorbate by finite differences in our DFT code, 2 runs (123 atoms): 1,269 to 2,155 s each on 16 vCPUs (Intel Xeon)."]}